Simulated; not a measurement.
{"formula": "C20H16CoN6O10", "space_group": "P-1", "property": "band gap", "method": {"name": "HSE06, without phonons or spin–orbit coupling", "program": "dft", "known_error": "In our tests on 44 magnetic insulators of 3d metals, HSE06 missed the measured gap, mostly an edge of absorption, by 0.7 eV on average, and was usually too wide."}, "notes": ["The least direct gap is taken within one spin.", "Excitations within a partly filled d shell can absorb light far below this gap.", "Coordinates of k are in the reciprocal axes of the conventional cell.", "The remaining notes are on the crystal's structure and ground state.", "r²SCAN+rVV10 can choose the wrong magnetic order, or give one to a crystal that really has none."], "caution": "The crystal's structure or ground state is in some doubt; see the notes after the results.", "values": {"band_gap_eV": 3.88, "gap_type": "indirect", "valence_top_at": "zone-boundary point k = (0, 0, 0.5)", "conduction_bottom_at": "zone-boundary point k = (0.5, 0.5, 0.5)", "least_direct_gap_eV": 3.95, "least_direct_gap_at": "zone-boundary point k = (0.5, 0, 0)"}, "structure": {"cell": {"a": 6.735, "b": 8.349, "c": 9.227, "alpha": 83.38, "beta": 85.76, "gamma": 71.95}, "sites": [["Co", "1a", 0, 0, 0], ["C", "2i", 0.1707, 0.6353, 0.0169], ["C", "2i", 0.1802, 0.3123, 0.537], ["C", "2i", 0.191, 0.2945, 0.3887], ["C", "2i", 0.2032, 0.1713, 0.6369], ["C", "2i", 0.2303, 0.0157, 0.5844], ["C", "2i", 0.237, 0.6864, 0.8698], ["C", "2i", 0.2401, 0.0088, 0.4332], ["C", "2i", 0.2501, 0.8639, 0.6833], ["C", "2i", 0.3443, 0.5914, 0.7594], ["C", "2i", 0.4653, 0.4101, 0.7574], ["O", "2i", 0.0637, 0.7459, 0.0933], ["O", "2i", 0.2227, 0.4753, 0.0634], ["O", "2i", 0.2687, 0.0107, 0.0782], ["O", "2i", 0.4474, 0.3131, 0.8721], ["O", "2i", 0.4221, 0.6332, 0.3526], ["N", "2i", 0.1813, 0.8552, 0.8226], ["N", "2i", 0.2234, 0.1443, 0.3377], ["N", "2i", 0.3469, 0.7062, 0.6428], ["H", "2i", 0.158, 0.4357, 0.5728], ["H", "2i", 0.1778, 0.4016, 0.3075], ["H", "2i", 0.2014, 0.1812, 0.7527], ["H", "2i", 0.2624, 0.8903, 0.3867], ["H", "2i", 0.254, 0.0744, 0.1657], ["H", "2i", 0.3163, 0.4005, 0.983], ["H", "2i", 0.378, 0.9021, 0.0971], ["H", "2i", 0.4082, 0.6741, 0.5409]], "relaxed_in": "r²SCAN+rVV10", "starting_structure": "a measured one from the Crystallography Open Database"}, "ground_state": {"method": "r²SCAN+rVV10", "program": "dft", "energy_above_hull_meV_per_atom": 165, "band_gap_eV": 1.95, "magnetic_order": "ferromagnetic", "kind_of_order_is_decided_in_this_method": false}, "notes_on_the_results": {"notes": ["Both edges belong to the minority spin.", "The remaining notes are on the crystal's structure and ground state.", "Its volume ends 8% smaller than in the measured structure from which it began. The calculation leaves out thermal and zero-point expansion.", "The magnetic order is undecided, since the lowest states are too close to rank with confidence."]}, "run_times": {"this_property": ["HSE06 single point with band energies (53 atoms, 18 k-points, bands at 8 k-points, spin-polarised): 3.0 min on 16 vCPUs (Intel Xeon)."]}}